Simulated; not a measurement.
{"formula": "C6H6N4O", "space_group": "P2_1/c", "property": "electric field gradients and quadrupole couplings", "method": {"name": "r²SCAN+rVV10", "program": "dft", "known_error": "In our tests on 74 crystals, 83 quadrupole couplings of various elements lay typically 10% from the measured ones, and within 25% four times in five, though small ones can be far off."}, "notes": ["The gradients are for atoms at rest. Vzz is the tensor's principal value of largest size. A coupling is the size of eQVzz/h, for the isotope's tabulated quadrupole moment Q (Stone, IAEA, INDC(NDS)-0833, 2021). A site's number counts its element's sites in the structure's order.", "Our tests had no ²H, and no ¹⁴N in a molecule. Where water or a CH₃, NH₃ or NH₄ group turns, a measured coupling is an average, and can be far smaller.", "The remaining notes are on the crystal's structure and ground state.", "In a crystal of molecules, the gap in r²SCAN+rVV10 was typically 35 to 45% narrower than by G₀W₀ in our tests."], "values": {"sites": {"C1": {"Vzz_1e21_V_per_m2": -3.44, "asymmetry": 0.18}, "C2": {"Vzz_1e21_V_per_m2": 3.75, "asymmetry": 0.7}, "C3": {"Vzz_1e21_V_per_m2": 2.02, "asymmetry": 0.79}, "C4": {"Vzz_1e21_V_per_m2": 1.05, "asymmetry": 0.66}, "C5": {"Vzz_1e21_V_per_m2": -3.34, "asymmetry": 0.11}, "C6": {"Vzz_1e21_V_per_m2": -1.51, "asymmetry": 0.12}, "H1": {"Vzz_1e21_V_per_m2": 2.79, "asymmetry": 0.03, "isotope": "2H", "quadrupole_coupling_size_MHz": 0.193, "highest_NQR_line_MHz": 0.146}, "H2": {"Vzz_1e21_V_per_m2": 2.76, "asymmetry": 0.03, "isotope": "2H", "quadrupole_coupling_size_MHz": 0.191, "highest_NQR_line_MHz": 0.145}, "H3": {"Vzz_1e21_V_per_m2": 3.34, "asymmetry": 0.17, "isotope": "2H", "quadrupole_coupling_size_MHz": 0.231, "highest_NQR_line_MHz": 0.183}, "H4": {"Vzz_1e21_V_per_m2": 3.44, "asymmetry": 0.17, "isotope": "2H", "quadrupole_coupling_size_MHz": 0.238, "highest_NQR_line_MHz": 0.188}, "H5": {"Vzz_1e21_V_per_m2": 2.73, "asymmetry": 0.06, "isotope": "2H", "quadrupole_coupling_size_MHz": 0.189, "highest_NQR_line_MHz": 0.144}, "H6": {"Vzz_1e21_V_per_m2": 3.15, "asymmetry": 0.23, "isotope": "2H", "quadrupole_coupling_size_MHz": 0.217, "highest_NQR_line_MHz": 0.175}, "O": {"Vzz_1e21_V_per_m2": -14.4, "asymmetry": 0.26, "isotope": "17O", "quadrupole_coupling_size_MHz": 8.91, "highest_NQR_line_MHz": 2.64}, "N1": {"Vzz_1e21_V_per_m2": -7.08, "asymmetry": 0.44, "Vzz_axis": "towards a neighbouring C", "isotope": "14N", "quadrupole_coupling_size_MHz": 3.5, "highest_NQR_line_MHz": 3.01}, "N2": {"Vzz_1e21_V_per_m2": -8.06, "asymmetry": 0.15, "Vzz_axis": "towards a neighbouring C", "isotope": "14N", "quadrupole_coupling_size_MHz": 3.99, "highest_NQR_line_MHz": 3.14}, "N3": {"Vzz_1e21_V_per_m2": -7.66, "asymmetry": 0.46, "Vzz_axis": "at 88° to the line to its nearest atom, an H", "isotope": "14N", "quadrupole_coupling_size_MHz": 3.79, "highest_NQR_line_MHz": 3.27}, "N4": {"Vzz_1e21_V_per_m2": -7.66, "asymmetry": 0.42, "Vzz_axis": "at 86° to the line to its nearest atom, an H", "isotope": "14N", "quadrupole_coupling_size_MHz": 3.79, "highest_NQR_line_MHz": 3.24}}}, "structure": {"cell": {"a": 4.628, "b": 17.034, "c": 8.613, "beta": 90.99}, "sites": [["C", "4e", 0.0144, 0.1981, 0.2633], ["C", "4e", 0.1584, 0.1466, 0.878], ["C", "4e", 0.24, 0.2129, 0.3713], ["C", "4e", 0.2922, 0.0689, 0.9152], ["C", "4e", 0.297, 0.0735, 0.3994], ["C", "4e", 0.3753, 0.151, 0.4454], ["H", "4e", 0.2096, 0.025, 0.8339], ["H", "4e", 0.2232, 0.0525, 0.0317], ["H", "4e", 0.3282, 0.61, 0.8932], ["H", "4e", 0.3598, 0.7111, 0.9011], ["H", "4e", 0.527, 0.071, 0.9139], ["H", "4e", 0.453, 0.7004, 0.5798], ["O", "4e", 0.0942, 0.6542, 0.666], ["N", "4e", 0.1708, 0.6821, 0.324], ["N", "4e", 0.2383, 0.0101, 0.3633], ["N", "4e", 0.3319, 0.2103, 0.9007], ["N", "4e", 0.4134, 0.658, 0.9462]], "relaxed_in": "r²SCAN+rVV10", "starting_structure": "a measured one from the Crystallography Open Database"}, "ground_state": {"method": "r²SCAN+rVV10", "program": "dft", "energy_above_hull_meV_per_atom": 262, "magnetic_order": "none"}, "notes_on_the_results": {"notes": ["By Löwdin's projections, N2's p orbital along the axis of Vzz holds 1.48 electrons, and the two across it 1.10 each on average; N3's p orbital along the axis of Vzz holds 1.60 electrons, and the two across it 1.23 each on average; N4's p orbital along the axis of Vzz holds 1.66 electrons, and the two across it 1.28 each on average. These counts move charge from anions to cations, so they compare only between sites with like neighbours, and to about 0.03 electron. In our tests such counts followed large changes of a gradient, but not always those of about 10%.", "The remaining notes are on the crystal's structure and ground state.", "Its volume ends 7% smaller than in the measured structure from which it began. The calculation leaves out thermal and zero-point expansion."]}, "run_times": {"this_property": ["r²SCAN+rVV10 single point with electric field gradients (68 atoms, 64 k-points): 21 s on 16 vCPUs (AMD EPYC).", "r²SCAN+rVV10 single point (68 atoms, 64 k-points): 33 s on 16 vCPUs (AMD EPYC).", "Together these used 14 vCPU-minutes."]}}